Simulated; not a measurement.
{"material": "amorphous SiO₂/largely crystalline HfO₂ with an oxide layer of 75% La and 25% Sm", "family": "dipole layers between amorphous silica and largely crystalline hafnia", "design": {"dopant": "La", "codopant": "Sm", "share": 25}, "added_cations_1e14_per_cm2": {"La": 5.44, "Sm": 1.81}, "method": "Learned potentials made this structure. NEP89 quenched the two films, and PET-MAD relaxed them, and then, with every mass set to 25 u, melted the middle of the stack at 5000 K, held it at 3200 K for 4.5 ps, cooled it to 1400 K in 9 ps and then to 100 K, and relaxed it. r²SCAN in our DFT code at 500 eV (PAW, Γ point, dipole correction) then relaxed it for up to 12 steps, towards 0.12 eV/Å. Atoms tagged 0 stayed where the potentials put them, and those tagged 2 moved as one body. The undoped stacks' and crystalline oxides' values were calculated beforehand in our DFT code, with the same PAW files. A threshold shift is the vacuum step of a blank, which is the same stack with a layer of HfO₂, less this stack's. The learned potential is poor for open 4f shells, so it melted Y in place of Sm, and only the DFT relaxation tells the two apart. There Sm is trivalent, with its 4f electrons held in the core, so their levels are left out of the gap.", "check_against_measurements": "This method missed its check: for six elements, differences between mean shifts were 0.32 V off, where 0.25 was allowed and predicting no change gives 0.44. That supports a large change's direction, and not its size. The other quantities are unchecked. No measured shift was compared for Sm.", "limits": "There is no silicon channel, gate metal or fixed charge, and the layer was put at the interface by hand. The potentials have no explicit long-range electrostatics. PET-MAD's energies favour large dipoles more than r²SCAN's do, so it probably exaggerates differences between layers. The slab's free faces can set its gap. The melt's height is fixed by an assumed volume for each oxide, which the added thickness mostly repeats.", "note": "This is one small glass. Its step scatters from glass to glass by 0.6 to 1.2 V, depending on the layer, so only the mean of many is a prediction. A state's shares are as our DFT code divides it among the atoms, and another division would give other shares.", "caution": "Some of these results are doubtful; see the notes after them.", "zero_of_the_shifts": "The blank only adds HfO₂ to HfO₂, which should shift nothing, yet its vacuum step lies 0.26 ± 0.05 V from that of the stack with no layer, for an unknown cause. So the zero of these shifts is unsure by about that much, and those from the blank were mostly more negative than the measured ones.", "threshold_shift_of_all_cells_V": {"mean": -0.629, "standard_error": 0.072, "cells": 127, "mean_from_the_stack_with_no_layer": -0.373}, "r2SCAN": {"vacuum_step_hafnia_less_silica_eV": -0.022, "slab_gap_eV": 4.03, "highest_filled_state_shares": {"Si": 0.0, "O": 0.95, "Hf": 0.05, "La": 0.0, "Sm": 0.0}, "lowest_empty_state_shares": {"Si": 0.12, "O": 0.65, "Hf": 0.01, "La": 0.17, "Sm": 0.04}, "threshold_shift_V": -1.584, "largest_force_left_eV_per_angstrom": 1.145, "dopants": {"La": {"effective_coordination_number": 4.51, "oxygen_bond_angstrom": 2.385, "share_of_its_oxygens_on_Si": 0.45, "share_of_its_oxygens_on_Hf": 0.45}, "Sm": {"effective_coordination_number": 4.89, "oxygen_bond_angstrom": 2.292, "share_of_its_oxygens_on_Si": 0.33, "share_of_its_oxygens_on_Hf": 0.44}}, "Si_O_Si_bridges": 43, "oxygens_on_one_Si": 10, "O_O_bonds": 0}, "structure_from_the_learned_potentials": {"cell_angstrom": [10.5, 10.5, 30.0], "elements": "Si Si O O Si O O Si O Si Si Si O O O O Si Si O O O O Si O O O O O Si O Si O O O O O Si O Si O Si O O O O O O O O O Si O Si Si Si Si O Si O O O O O Si Si O O O O O O Si O Hf O Hf O O O O O O O O O Hf O Hf Hf O O O O O O Hf Hf O Hf Hf O O O O O O Hf Hf O Hf Hf Hf O O Hf O Hf O O Hf O Hf O O Hf Hf O Hf O O O O O O Hf O O O O Hf O Hf O O La O O La O O O O La La O Sm O Sm O La La O O O", "tags": "01100001000110100010110101011010010101101011100000010111000111101101010122212111112121121221121211112112222111212221222222221211222111221122111111111111111111111111", "positions_angstrom": [[4.136, 7.156, 6.612], [7.302, 0.471, 11.276], [6.152, 4.239, 10.598], [8.192, 3.64, 8.93], [0.783, 10.255, 6.264], [3.46, 0.611, 9.296], [5.888, 6.121, 8.831], [3.691, 7.988, 11.869], [10.328, 5.417, 8.209], [1.398, 2.364, 6.758], [1.23, 7.497, 6.183], [8.939, 8.004, 13.448], [9.833, 8.913, 12.325], [1.045, 3.868, 6.334], [4.147, 8.527, 13.286], [9.166, 0.664, 9.129], [3.33, 0.616, 7.689], [4.938, 7.411, 9.228], [2.557, 6.846, 12.278], [4.761, 0.127, 7.15], [4.727, 9.06, 18.91], [9.987, 6.984, 14.147], [5.347, 4.935, 7.809], [2.882, 8.961, 10.839], [4.253, 4.158, 8.718], [8.028, 8.726, 14.558], [7.31, 9.97, 7.365], [1.111, 4.687, 12.336], [8.874, 8.345, 11.086], [4.71, 5.647, 6.493], [7.476, 3.333, 10.36], [0.608, 2.029, 8.139], [0.932, 1.259, 5.629], [1.064, 0.118, 10.053], [3.703, 7.352, 8.171], [1.322, 6.234, 10.088], [5.804, 9.42, 7.433], [4.488, 2.416, 10.821], [9.456, 2.29, 12.112], [8.168, 1.87, 6.984], [0.1, 1.291, 9.5], [9.794, 10.191, 6.86], [2.057, 0.357, 20.73], [5.801, 0.317, 11.918], [3.408, 4.733, 11.099], [0.265, 6.257, 5.74], [1.03, 7.616, 7.813], [5.348, 8.243, 6.365], [2.071, 10.156, 7.282], [5.714, 8.797, 8.937], [7.937, 3.423, 7.357], [10.427, 2.22, 10.798], [8.584, 0.428, 7.607], [2.597, 10.495, 10.524], [4.565, 3.924, 10.309], [2.018, 5.567, 11.383], [6.418, 3.913, 7.18], [10.377, 4.962, 6.647], [2.784, 7.264, 5.755], [4.713, 7.277, 10.82], [8.145, 7.278, 12.14], [8.454, 3.552, 11.671], [3.796, 6.732, 15.574], [0.256, 6.779, 8.978], [4.573, 1.396, 12.071], [7.805, 9.528, 10.709], [2.973, 2.084, 7.059], [9.607, 7.658, 9.784], [0.846, 8.879, 5.413], [10.298, 2.595, 13.431], [8.918, 4.305, 6.402], [1.774, 9.43, 17.041], [3.514, 0.339, 24.523], [10.134, 7.337, 23.06], [6.0, 2.088, 22.759], [8.424, 5.556, 20.509], [5.997, 5.587, 22.767], [1.311, 7.843, 17.094], [3.588, 3.017, 15.709], [7.336, 3.779, 20.722], [9.838, 2.092, 18.978], [2.092, 3.916, 20.756], [0.748, 9.085, 22.767], [1.694, 5.395, 18.684], [0.746, 5.588, 22.773], [0.284, 7.066, 18.773], [1.838, 2.196, 18.896], [2.221, 2.088, 24.151], [5.912, 0.365, 19.011], [8.762, 3.836, 24.528], [8.723, 2.093, 22.564], [4.62, 0.358, 20.816], [9.856, 0.357, 20.911], [3.476, 2.094, 22.567], [7.326, 0.315, 20.596], [10.133, 3.837, 23.056], [3.257, 2.102, 20.435], [4.584, 2.092, 18.875], [0.598, 3.76, 19.399], [8.422, 2.042, 20.448], [5.998, 9.086, 22.764], [10.039, 9.121, 19.04], [9.856, 3.828, 20.983], [3.474, 9.085, 22.571], [3.512, 3.837, 24.526], [8.72, 5.586, 22.571], [2.22, 5.586, 24.156], [3.28, 9.158, 20.37], [4.617, 2.122, 13.485], [8.54, 9.09, 20.46], [2.219, 9.086, 24.155], [0.654, 0.471, 19.22], [8.762, 0.34, 24.518], [8.761, 7.337, 24.53], [7.469, 9.086, 24.152], [9.857, 7.186, 20.759], [10.137, 0.338, 23.051], [6.321, 3.836, 24.577], [3.471, 5.586, 22.57], [7.47, 2.088, 24.148], [3.511, 7.336, 24.524], [4.886, 0.338, 23.053], [6.323, 0.339, 24.577], [1.071, 3.836, 24.583], [3.115, 5.734, 20.436], [7.468, 5.586, 24.154], [7.015, 5.546, 19.002], [5.873, 3.765, 19.226], [1.074, 0.338, 24.578], [1.071, 7.339, 24.587], [6.32, 7.338, 24.58], [1.388, 4.845, 15.076], [7.097, 2.116, 18.804], [2.045, 7.485, 20.126], [4.883, 3.837, 23.052], [8.723, 9.083, 22.569], [4.458, 5.674, 18.95], [4.542, 7.369, 20.902], [0.749, 2.089, 22.764], [4.883, 7.335, 23.054], [4.611, 3.812, 20.874], [5.913, 7.389, 19.144], [7.324, 7.389, 20.646], [0.475, 10.435, 16.981], [3.364, 4.958, 16.873], [6.0, 0.237, 16.865], [2.798, 9.478, 15.796], [2.264, 2.973, 13.898], [9.243, 7.21, 17.338], [2.305, 9.789, 18.54], [5.8, 4.112, 17.136], [9.664, 5.249, 18.871], [8.693, 9.279, 16.851], [5.756, 2.33, 15.765], [6.283, 7.341, 17.068], [9.881, 4.772, 14.014], [7.305, 9.148, 18.782], [7.71, 5.63, 16.904], [7.102, 1.74, 10.264], [1.888, 7.348, 14.63], [5.08, 8.695, 15.565], [8.217, 4.412, 15.252], [8.449, 1.011, 12.314], [3.038, 0.758, 11.912]]}, "structure_after_r2SCAN": {"cell_angstrom": [10.5, 10.5, 30.0], "elements": "Si Si O O Si O O Si O Si Si Si O O O O Si Si O O O O Si O O O O O Si O Si O O O O O Si O Si O Si O O O O O O O O O Si O Si Si Si Si O Si O O O O O Si Si O O O O O O Si O Hf O Hf O O O O O O O O O Hf O Hf Hf O O O O O O Hf Hf O Hf Hf O O O O O O Hf Hf O Hf Hf Hf O O Hf O Hf O O Hf O Hf O O Hf Hf O Hf O O O O O O Hf O O O O Hf O Hf O O La O O La O O O O La La O Sm O Sm O La La O O O", "tags": "01100001000110100010110101011010010101101011100000010111000111101101010122212111112121121221121211112112222111212221222222221211222111221122111111111111111111111111", "positions_angstrom": [[4.136, 7.156, 6.612], [7.214, 0.474, 11.148], [6.094, 4.24, 10.575], [8.192, 3.64, 8.93], [0.783, 10.255, 6.264], [3.46, 0.611, 9.296], [5.888, 6.121, 8.831], [3.62, 8.034, 11.8], [10.328, 5.417, 8.209], [1.398, 2.364, 6.758], [1.23, 7.497, 6.183], [8.746, 8.199, 13.269], [9.792, 8.947, 12.139], [1.045, 3.868, 6.334], [3.974, 8.84, 13.102], [9.166, 0.664, 9.129], [3.33, 0.616, 7.689], [4.938, 7.411, 9.228], [2.532, 6.891, 12.296], [4.761, 0.127, 7.15], [4.359, 10.136, 18.172], [9.664, 7.238, 14.177], [5.347, 4.935, 7.809], [2.763, 8.894, 10.702], [4.253, 4.158, 8.718], [7.789, 9.064, 14.192], [7.31, 9.97, 7.365], [1.098, 4.661, 12.347], [8.797, 8.371, 10.921], [4.71, 5.647, 6.493], [7.402, 3.332, 10.311], [0.608, 2.029, 8.139], [0.932, 1.259, 5.629], [1.008, 0.1, 9.985], [3.703, 7.352, 8.171], [1.254, 6.275, 10.145], [5.804, 9.42, 7.433], [4.378, 2.494, 11.01], [9.351, 2.3, 12.076], [8.168, 1.87, 6.984], [0.077, 1.317, 9.501], [9.794, 10.191, 6.86], [1.737, 1.446, 20.02], [5.705, 0.265, 11.724], [3.382, 4.846, 11.025], [0.265, 6.257, 5.74], [1.03, 7.616, 7.813], [5.348, 8.243, 6.365], [2.071, 10.156, 7.282], [5.714, 8.797, 8.937], [7.937, 3.423, 7.357], [10.392, 2.219, 10.814], [8.584, 0.428, 7.607], [2.531, 10.441, 10.439], [4.5, 3.942, 10.331], [1.992, 5.587, 11.429], [6.418, 3.913, 7.18], [10.377, 4.962, 6.647], [2.784, 7.264, 5.755], [4.698, 7.326, 10.817], [8.053, 7.359, 11.992], [8.36, 3.547, 11.616], [3.088, 7.765, 15.429], [0.256, 6.779, 8.978], [4.455, 1.26, 12.072], [7.75, 9.562, 10.549], [2.973, 2.084, 7.059], [9.547, 7.679, 9.656], [0.846, 8.879, 5.413], [10.066, 2.637, 13.445], [8.918, 4.305, 6.402], [1.229, 10.606, 16.343], [3.165, 1.427, 23.846], [9.785, 8.424, 22.383], [5.651, 3.175, 22.083], [8.101, 6.637, 19.822], [5.648, 6.674, 22.09], [0.611, 9.087, 16.291], [3.59, 3.836, 14.959], [7.01, 4.873, 20.056], [9.502, 3.208, 18.301], [1.772, 5.004, 20.068], [0.4, 10.173, 22.09], [1.37, 6.556, 18.066], [0.397, 6.675, 22.096], [-0.078, 8.162, 18.156], [1.536, 3.297, 18.19], [1.872, 3.176, 23.475], [5.615, 1.417, 18.427], [8.413, 4.924, 23.851], [8.374, 3.18, 21.887], [4.293, 1.424, 20.135], [9.52, 1.477, 20.245], [3.127, 3.182, 21.891], [7.012, 1.408, 19.949], [9.784, 4.925, 22.38], [2.933, 3.2, 19.752], [4.26, 3.173, 18.194], [0.274, 4.867, 18.69], [8.106, 3.154, 19.779], [5.65, 10.174, 22.087], [9.699, 10.262, 18.393], [9.536, 4.908, 20.3], [3.125, 10.173, 21.894], [3.163, 4.924, 23.849], [8.371, 6.674, 21.894], [1.871, 6.673, 23.479], [2.928, 10.252, 19.668], [4.495, 1.653, 13.615], [8.213, 10.156, 19.811], [1.87, 10.173, 23.478], [0.296, 1.601, 18.567], [8.413, 1.427, 23.841], [8.412, 8.424, 23.853], [7.12, 10.173, 23.475], [9.526, 8.286, 20.085], [9.788, 1.425, 22.374], [5.972, 4.923, 23.9], [3.122, 6.674, 21.893], [7.122, 3.176, 23.471], [3.162, 8.424, 23.848], [4.538, 1.425, 22.376], [5.974, 1.426, 23.9], [0.722, 4.923, 23.906], [2.756, 6.843, 19.761], [7.12, 6.673, 23.478], [6.698, 6.634, 18.327], [5.543, 4.873, 18.595], [0.725, 1.426, 23.901], [0.722, 8.427, 23.91], [5.972, 8.425, 23.903], [0.932, 5.036, 15.231], [6.76, 3.184, 18.129], [1.691, 8.621, 19.478], [4.534, 4.924, 22.375], [8.374, 10.171, 21.892], [4.138, 6.683, 18.348], [4.192, 8.478, 20.208], [0.4, 3.176, 22.087], [4.534, 8.422, 22.377], [4.287, 4.853, 20.228], [5.586, 8.427, 18.523], [6.995, 8.437, 20.027], [0.043, 11.717, 16.343], [3.015, 5.651, 16.318], [5.897, 1.165, 16.324], [2.219, 10.747, 15.056], [2.082, 2.847, 13.956], [8.752, 8.295, 16.981], [1.897, 10.847, 17.791], [5.475, 5.222, 16.527], [9.358, 6.316, 18.202], [8.324, 10.278, 16.233], [5.819, 3.332, 15.338], [5.901, 8.394, 16.456], [9.699, 4.944, 13.896], [6.926, 10.186, 18.216], [7.425, 6.66, 16.16], [7.005, 1.752, 10.149], [1.466, 8.223, 14.192], [4.584, 9.759, 15.255], [7.799, 4.818, 14.95], [8.345, 1.007, 12.208], [2.908, 0.7, 11.822]]}, "notes_on_the_results": {"known_limit": "Where our DFT code holds a lanthanide's 4f shell in the core, it uses pslibrary's PAW files with an added f projector. That projector was set by agreement with VASP, so a repeat in VASP isn't wholly independent. "}, "run_times": ["melt and quench of 2 cells with the learned potential PET-MAD, 64 runs (164 atoms): 2,258 to 6,462 s each on 4 vCPUs (AMD EPYC, Intel Xeon).", "r²SCAN relaxation in our DFT code, 128 runs (164 atoms): 135 to 974 s each on 16 vCPUs (AMD EPYC, Intel Xeon).", "HSE06 single point in our DFT code, 4 runs (164 atoms): 419 to 680 s each on 16 vCPUs (AMD EPYC, Intel Xeon)."]}